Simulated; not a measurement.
{"formula": "Na2Ga2GeO6", "space_group": "C2/m", "property": "point defect", "of": {"defect": "Ga on Ge's site"}, "method": {"name": "HSE06 supercell at one k-point, with the atoms held where r²SCAN left them after a search in PBEsol, and corrected for its size", "program": "VASP 6.6.1, with our DFT code for the band gap and the permittivities, and pydefect 0.10.1 for the correction", "known_error": "This sort of defect wasn't checked systematically, but donors' levels deeper than 0.1 eV were 0.3 eV from measured ones on average, and anion vacancies' 0.5 eV; it binds localised holes less deeply than our study in r²SCAN, by up to 2 eV in the widest gaps."}, "notes": ["Charges from +1 to −1 were calculated, in a supercell of 88 atoms whose images lie 10.1 Å apart. There, at one mean-value k-point, away from Γ, VASP relaxed nine defect structures with PBEsol, and then, with r²SCAN, the best at each charge that the defect held. A relaxation stops, often at its first step in the second functional, once it is predicted to gain under 4 meV more in the first or 8 meV in the second, and that gain is counted. One that runs out of steps may have up to 50 meV left. The size correction (after Kumagai and Oba) uses a static permittivity of 5.2 to 11.1 by axis.", "No charge more negative than −1 was calculated, so any level at which this Ga takes electrons into its own s shell is missing. Only the nearest neighbours are listed, so longer bonds may be left out.", "The remaining notes are on the crystal's structure and ground state.", "The gap in r²SCAN is typically 20 to 30% too narrow, by our tests."], "caution": "Some of these results are doubtful; see the notes after them.", "values": {"host_band_gap_eV": 5.15, "stable_charges": [0, -1], "further_charges_may_be_stable": true, "transition_levels": [{"charges": "0/-1", "above_valence_band_eV": 0.85, "below_conduction_band_eV": 4.3}]}, "structure": {"cell": {"a": 5.074, "b": 8.725, "c": 5.719, "beta": 107.57}, "sites": [["Na", "4g", 0, 0.1696, 0], ["Ga", "4h", 0, 0.3344, 0.5], ["Ge", "2c", 0, 0, 0.5], ["O", "4i", 0.254, 0, 0.3145], ["O", "8j", 0.222, 0.1626, 0.6887]], "relaxed_in": "r²SCAN", "starting_structure": "a calculated one from the Alexandria database"}, "ground_state": {"method": "r²SCAN", "program": "our DFT code", "energy_above_hull_meV_per_atom": 12, "magnetic_order": "none"}, "notes_on_the_results": {"notes": ["VASP then ran HSE06 on two of the defect's structures and on the perfect cell, with the atoms held. Those are the states that were stable in r²SCAN or might become so, and the hybrid hasn't tested any other charge. The valence-band top is the perfect cell's highest level, moved by r²SCAN's step from its k-point to the true top, and the gap of 5.2 eV is HSE06's by our DFT code.", "As the Fermi level rises through the gap, the defect's charge goes from 0 to −1. (0/−1) lies 0.85 eV above the valence-band top and 4.30 eV below the conduction-band bottom. No positive state was found to be stable in the gap (but no starting structure put a second hole into the first one's distortion).", "Counting from the valence-band top, the study from r²SCAN's energies, in the same gap, has (0/−1) at 1.47 eV. That study's energy at a charge of 0 isn't plain r²SCAN's, whose self-interaction tends to spread a carrier. The trapped hole's energy is taken from its orbital, as calculated in the same structure without that carrier.", "At a charge of −1, it has 6 O at 1.98 to 2.02 Å, where Ge had 6 O at 1.90 to 1.93 Å. At a charge of 0, with one unpaired electron and 89% of the atoms' spin on two O, it has 6 O at 1.94 to 2.01 Å, where Ge had 6 O at 1.90 to 1.93 Å.", "With self-interaction taken out, the study in r²SCAN traps a hole 1.47 eV from the valence-band top, at a charge of 0. Methods can differ by half an eV or more on such a carrier, even on one structure.", "HSE06 often makes so wide a gap too narrow, by a few tenths of an eV or, in the widest, by over 2 eV, so levels may lie further from one edge or both than is given, and one just inside the true gap may be missed."]}, "run_times": {"this_property": ["Our DFT code, r²SCAN single point (11 atoms, 84 k-points): 10 s on 4 vCPUs (Intel Xeon).", "Our DFT code, HSE06 single point with band energies (11 atoms, 45 k-points, bands at 3 k-points): 18 s on 16 vCPUs (AMD EPYC).", "Our DFT code, r²SCAN single point with band energies (11 atoms, 180 k-points, bands at 4 k-points): 20 s on 4 vCPUs (Intel Xeon).", "Our DFT code, r²SCAN DFPT Γ-point phonons, permittivity and Born charges with their ground state (11 atoms, 84 k-points, further k-points of its own for the field's response): 32 s on 16 vCPUs (Intel Xeon).", "pydefect, finite-size charge corrections, 16 runs: 2 to 5 s each on 4 vCPUs, summing to 56 s.", "Its runs, timed or not, include those on the perfect crystal, and the semilocal search for the defect's structures."]}}